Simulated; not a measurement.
{"property": "capture of carriers at a defect's level", "host": "α-Al₂O₃", "formula": "Al2O3", "space_group": "R-3c", "defect": "C on a site of O next to Si on a site of Al", "symbol": "C_O–Si_Al", "level": "(-2/-3)", "method": "Every value is calculated by DFT, and not measured, in our plane-wave PAW DFT code. Each is under its method's name: the screened hybrid HSE06; DD-r²SCAN, which is r²SCAN with a share of 1/ε∞ = 0.322 of unscreened exact exchange; the middle-range hybrid HISS; or plain r²SCAN, whose gap is too narrow. The cell has 190 sites, on r²SCAN's lattice, with one mean-value k-point and smooth cutoffs centred on 510 eV (HSE06 and HISS) and 540 eV (DD-r²SCAN and r²SCAN). Each charge's start came from a search of many sites, shapes and spins in r²SCAN and HSE06, on an earlier build. HSE06 relaxed those starts. To find two states that a downhill path joins, one charge's structure is then given the other charge and relaxed. Each method relaxed both states at those spins, and followed each along the line through the minima, with closed shells kept unpolarised. Lower electronic states were searched for at both minima's structures, and not at the other points. The points take a looser SCF tolerance than the default, which moved a test's energy by under 0.2 meV. Where the carrier leaves its orbital on the defect, the difference of the two curves is extended as a straight line. Levels have Kumagai and Oba's correction (Phys. Rev. B 89, 195205), and count from that method's own band edges. The ions beyond the cell are added, as a second vibration that a point charge displaces, to the relaxation energies, Huang–Rhys factors, light, barriers and cross-sections. Cross-sections follow Alkauskas, Yan and Van de Walle (Phys. Rev. B 90, 075202), on each method's anharmonic curves. All take HSE06's electron–phonon coupling with the bands within 26 meV of the edge, uncorrected for the cell's charge, and a point charge's Sommerfeld factor at HSE06's harmonic mean mass. That analysis is by our own code. There is no spin–orbit coupling, dispersion term, vibrational entropy or narrowing of the gap by vibrations.", "lab_check": {"result": "This kind missed most of the marks that were set before it was compared with measurements. Only its levels passed. The figures are HSE06's, mostly for Si, Ge and GaN, and no gate oxide or silicon nitride was checked.", "levels": "Passed in HSE06 and DD-r²SCAN, and missed in the other two. 55 of 57 were found, and missed by 0.13 eV on average (10% of the gap), and by up to 0.67. DD-r²SCAN's missed by 0.13, HISS's by 0.18 and r²SCAN's by 0.28. Differences within a host missed by 0.14 eV, which is 90% of their mean size, though those over 0.2 eV had the right sign in 93% of pairs. The only three in oxides (Ga₂O₃ and ZnO) were all about 0.4 eV too shallow (34 to 71% of their depth). HSE06's gaps of GaN and AlN are 8% too narrow, and the other hybrids' 5 to 16% too wide. Oxides' gaps may be further off.", "relaxation_energies": "Missed. 20 were too large by 0.17 eV on average (53% of the measured mean), as an offset and not a factor, and the other hybrids' were larger still. In GaN about 0.07 eV of that comes from how the measured ones are defined. Changes within a host were good to 28%, and those over 0.1 eV had the right sign in 96% of pairs. Ten phonon energies were 37% too low, largely as they leave out the ions beyond the cell.", "light": "Missed. All 16 energies were too low, by 0.45 eV on average (17%; DD-r²SCAN's missed by 12% and HISS's by 11%) and by up to 1.3 in ZnO, though changes over 0.2 eV within a host all had the right sign. Ten widths in GaN were within 11% on average, but their order was unreliable.", "cross_sections": "Missed badly. 30 of 44 got a value. The 16 that release under three times their relaxation energy were off by a median factor of 10, and by up to 10⁵. The other 14 were off by a median factor of about 6,000, and by up to 10¹⁰ or more, nearly all too low, as were all 7 at attractive centres.", "barriers": "Missed. The cross-sections' own had a value for only 11, which missed by 0.02 eV on average, or as much as their size. Of the 16 classical barriers on the curves, 8 were under 0.1 eV, and the rest were 0.12 to 2.3 eV. So a high barrier or a small cross-section here doesn't show that the real capture is slow."}, "known_error": "A random sample, of 69 levels of 25 defects, was repeated in HSE06 in a cell about twice as large, at one k-point. In gaps over 2 eV the levels moved by 0.3% of the gap on average, the relaxation energies by 1.5% of their mean and the barriers by 5% of theirs. In narrower gaps those were 1.3%, 7% and 27%, the last mostly in a few cases. Cross-sections typically moved under twofold, but at worst by over 10⁵ (in Ge). By the later, fuller set of those repeats, about one in nine distances between the minima, and one in seven Huang–Rhys factors, moved by 10% or more. Searching 26 crossings in all coordinates changed their barriers by about 20% of their mean, and lowered 5 by over 0.1 eV. In a small cell, VASP's HSE06 repeated 172 sums of the two relaxation energies to 0.3% of their mean in the wider gaps, and to 0.5% in the narrower. In one more it ended in another electronic state, and was 55% higher. A barrier that rests on an extended curve is rough. Searching 61 defects again, with three times the random moves, found a lower state at 7 of their 183 stable charges (4%).", "definitions": "Q is the mass-weighted distance along the straight line from the higher charge's minimum (x = 0) to the lower's (x = 1). A charge's relaxation energy is its energy at the other's structure above its own minimum. Its phonon energy is from the cell's curvature along Q about that minimum, and its Huang–Rhys factor counts the phonons in its relaxation. A barrier on the curves is the least classical energy at which the two states meet, with the carrier at its band's edge. Tunnelling or a crossing off the line can make a real activation energy far lower, and a repulsive centre's field adds to it. Marcus's is (released − λ)²/4λ, for the mean relaxation energy λ, where the two are within twofold. A capture is inverted if it releases more than the final charge's relaxation energy. Light's energies are vertical ones, between the level and that band's edge. They're given where they lie in the gap and both charges keep the carrier on the defect, and don't show that it glows. A width is at half height, for a Gaussian. It takes one vibration along the line for all those in the cell, and so is narrower than they would give wherever soft and stiff ones both take part. A cross-section is for direct capture by many phonons alone, into one final structure, and is the coefficient over √(3kT/m), with the density-of-states mass. It leaves out capture through excited or hydrogen-like states, other vibrations, Auger capture and light, so a real one can be far larger. The carrier is taken to be in its band, though many oxides trap holes by themselves. A host's atom between the sites, with an empty site beside it, has sometimes just swung aside by about 1 Å, with its bonds whole. A small v is a vacancy.", "notes_with_values_in_HSE06_unless_they_name_another_method": ["Some of these results are doubtful; see the notes after them."], "band_gap_eV": {"HSE06": 8.11, "DD-r²SCAN": 10.15, "HISS": 9.45, "r²SCAN": 7.15}, "level_above_valence_band_eV": {"HSE06": 7.06, "DD-r²SCAN": 8.35, "HISS": 7.84, "r²SCAN": 6.41}, "distance_between_the_minima_u½Å": {"HSE06": 1.74, "DD-r²SCAN": 1.78, "HISS": 1.79, "r²SCAN": 1.72}, "longest_move_of_an_atom_Å": {"HSE06": 0.19, "DD-r²SCAN": 0.19, "HISS": 0.19, "r²SCAN": 0.18}, "part_of_each_relaxation_energy_from_ions_beyond_the_cell_eV": 0.39, "states": [{"charge": -2, "net_spin_μB": 1, "structure_in_HSE06": "One C lies on a 4-fold site of O, with 1 Si at 1.68 Å and 3 Al at 1.87 to 1.96 Å. One Si lies between the sites, with 1 C at 1.68 Å and 2 O at 1.72 to 1.73 Å. A 6-fold site of Al is empty, 1.87 Å from the C and 1.15 Å from the Si. Those two atoms are 1.68 Å apart.", "relaxation_energy_eV": {"HSE06": 1.76, "DD-r²SCAN": 1.9, "HISS": 1.91, "r²SCAN": 1.74}, "phonon_energy_meV": {"HSE06": 60, "DD-r²SCAN": 61, "HISS": 61, "r²SCAN": 60}, "Huang_Rhys_factor": {"HSE06": 26.0, "DD-r²SCAN": 28.0, "HISS": 29.0, "r²SCAN": 26.0}}, {"charge": -3, "net_spin_μB": 0, "structure_in_HSE06": "One C lies on a 4-fold site of O, with 1 Si at 1.71 Å and 3 Al at 1.88 to 1.96 Å. One Si lies between the sites, with 1 C at 1.71 Å, 2 O at 1.79 Å and 1 Al at 2.33 Å. A 6-fold site of Al is empty, 1.86 Å from the C and 1.32 Å from the Si. Those two atoms are 1.71 Å apart.", "relaxation_energy_eV": {"HSE06": 1.85, "DD-r²SCAN": 2.05, "HISS": 2.08, "r²SCAN": 1.76}, "phonon_energy_meV": {"HSE06": 70, "DD-r²SCAN": 71, "HISS": 71, "r²SCAN": 70}, "Huang_Rhys_factor": {"HSE06": 25.0, "DD-r²SCAN": 27.0, "HISS": 27.0, "r²SCAN": 23.0}}], "electron_capture": {"reaction": "C_O–Si_Al(-2) + e⁻ → C_O–Si_Al(-3)", "centre": "repulsive", "energy_released_eV": {"HSE06": 1.06, "DD-r²SCAN": 1.8, "HISS": 1.6, "r²SCAN": 0.74}, "barrier_on_the_curves_eV": {"HSE06": 0.09, "DD-r²SCAN": 0.01, "HISS": 0.03}, "Marcus's_barrier_eV": {"HSE06": 0.08, "DD-r²SCAN": 0.0, "HISS": 0.02, "r²SCAN": 0.15}, "absorbed_light_that_frees_the_carrier_eV": {"HSE06": 2.81, "DD-r²SCAN": 3.7, "HISS": 3.51, "r²SCAN": 2.48}, "direct_multiphonon_cross_section_at_300_K_cm²": {"HSE06": 1e-18, "DD-r²SCAN": 1.3e-17, "HISS": 7e-18, "r²SCAN": 9.5e-20}, "its_range_among_the_hybrids_in_decades": 1.1, "in_HSE06": {"coupling_eV_per_u½Å": 0.17, "coupling_taken_at": "C_O–Si_Al(-3)", "Sommerfeld_factor_at_300_K": 0.00023, "coefficient_at_300_K_cm³_per_s": 1.9e-11, "cross_section_cm²": {"150 K": 5.9e-20, "450 K": 4.6e-18}, "its_activation_energy_near_300_K_eV": 0.1}}, "hole_capture": {"reaction": "C_O–Si_Al(-3) + h⁺ → C_O–Si_Al(-2)", "centre": "attractive", "energy_released_eV": {"HSE06": 7.06, "DD-r²SCAN": 8.35, "HISS": 7.84, "r²SCAN": 6.41}, "barrier_rests_on_an_extended_curve_in": "HSE06, DD-r²SCAN, HISS and r²SCAN", "barrier_on_the_curves_eV": {"HSE06": "over 2.5", "DD-r²SCAN": "over 2.5", "HISS": "over 2.5", "r²SCAN": "over 2.5"}, "Marcus's_barrier_eV": {"HSE06": "over 2.5", "DD-r²SCAN": "over 2.5", "HISS": "over 2.5", "r²SCAN": "over 2.5"}, "emitted_light_eV": {"HSE06": 5.3, "DD-r²SCAN": 6.45, "HISS": 5.93, "r²SCAN": 4.67}, "its_width_at_0_K_eV": {"HSE06": 0.81, "DD-r²SCAN": 0.85, "HISS": 0.85, "r²SCAN": 0.81}, "doubts_on_the_cross_section": "In HSE06 the capture releases over three times its relaxation energy, where one vibration gives far too little, and other routes usually take over. An attractive centre often captures much faster through its hydrogen-like states.", "direct_multiphonon_cross_section_at_300_K_cm²": {"HSE06": "under 1e-24", "DD-r²SCAN": "under 1e-24", "HISS": "under 1e-24", "r²SCAN": "under 1e-24"}, "in_HSE06": {"coupling_eV_per_u½Å": 0.0005, "coupling_taken_at": "C_O–Si_Al(-2)", "Sommerfeld_factor_at_300_K": 46.0}}, "agreement_between_methods": {"the_level_lies": {"in the gap's upper half": "HSE06, DD-r²SCAN, HISS and r²SCAN"}, "the_lower_barrier_on_the_curves_is": {"the electron's": "HSE06, DD-r²SCAN, HISS and r²SCAN"}, "the_electron's_capture_is": {"not inverted": "HSE06, DD-r²SCAN, HISS and r²SCAN"}, "the_hole's_capture_is": {"inverted": "HSE06, DD-r²SCAN, HISS and r²SCAN"}, "range_of_λ_among_the_hybrids_as_percent_of_its_mean": 10}, "atoms_in_HSE06": {"orbital_that_takes_the_carrier": "By Löwdin's projections at x = 0.5 and one k-point, which can make like atoms differ, it has 39% on Si1 (mostly p), 15% on Al4 (mostly p), 10% on C1 (mostly p), 7% on O8 (mostly p) and 5% on O6 (mostly p), and 2% on the half of the atoms that is furthest from the defect.", "columns": "atom | place at x = 0, in Å from the defect's middle | move to x = 1, in Å | moments at x = 0 and 1, in μB | Bader charges likewise", "nearest_atoms": ["C1 | -0.51 0.99 0.15 | 0.01 -0.01 0.01 | 0.08 0.00 | -2.90 -2.95", "Si1 | 0.24 -0.47 0.50 | -0.01 0.00 0.18 | 0.37 0.00 | 2.32 1.67", "O1 | -0.62 -1.94 0.22 | -0.03 -0.02 -0.01 | 0.05 0.00 | -1.74 -1.75", "O2 | 1.94 -0.64 0.23 | 0.03 0.01 -0.01 | 0.05 0.00 | -1.75 -1.75", "Al1 | -2.17 0.87 1.01 | 0.00 -0.01 0.01 | 0.01 0.00 | 2.54 2.54", "Al2 | 0.30 2.08 -1.19 | 0.00 -0.03 0.01 | 0.01 0.00 | 2.55 2.55", "Al3 | 0.20 2.25 1.47 | 0.00 0.00 0.01 | 0.01 0.00 | 2.55 2.55", "O3 | 1.04 -1.85 -2.07 | 0.00 0.00 -0.02 | 0.00 0.00 | -1.71 -1.71", "O4 | -1.29 -0.56 -2.14 | 0.00 0.00 -0.01 | 0.00 0.00 | -1.71 -1.71", "O5 | 1.08 0.82 -2.16 | 0.00 0.00 -0.01 | 0.00 0.00 | -1.72 -1.72", "O6 | -1.50 -0.46 2.46 | -0.13 0.01 0.03 | 0.06 0.00 | -1.73 -1.74", "O7 | 1.27 0.95 2.44 | 0.05 0.12 0.02 | 0.06 0.00 | -1.74 -1.74", "Al4 | 0.27 -0.51 3.12 | 0.01 -0.03 -0.12 | 0.11 0.00 | 2.56 2.51", "O8 | 1.07 -2.10 2.42 | 0.09 -0.15 0.06 | 0.09 0.00 | -1.74 -1.75", "O9 | -0.46 0.75 4.52 | 0.00 0.01 -0.01 | 0.00 0.00 | -1.73 -1.72", "Al5 | 0.28 -3.27 3.71 | 0.01 -0.01 0.01 | 0.01 0.00 | 2.59 2.59", "O10 | 1.73 -0.53 4.52 | 0.01 0.00 -0.01 | 0.00 0.00 | -1.73 -1.73"]}, "curves_in_HSE06": {"columns": "x | Q in u½Å | the cell's energy in eV above its own minimum, of C_O–Si_Al(-2) | of C_O–Si_Al(-3). Brackets mark a point that the curve leaves out, as one charge's electrons are changing their state there or before it, and a dash one that wasn't obtained.", "points": ["-1.58 | -2.75 | 2.321 | –", "-1.09 | -1.90 | 1.359 | (3.737)", "-0.70 | -1.21 | 0.585 | (3.057)", "-0.33 | -0.57 | 0.133 | (2.258)", "0.00 | 0.00 | 0.000 | 1.458", "0.25 | 0.43 | 0.082 | 0.876", "0.50 | 0.87 | 0.333 | 0.409", "0.75 | 1.30 | 0.759 | 0.106", "1.00 | 1.74 | 1.363 | 0.000", "1.29 | 2.24 | 2.284 | 0.154", "1.57 | 2.73 | 3.384 | 0.614", "1.85 | 3.21 | (4.674) | 1.415", "2.13 | 3.71 | – | 2.618"]}, "host_crystal": {"primitive_cell_Å": ["-4.7596 0.0000 0.0000", "2.3798 -4.1219 0.0000", "-2.3798 1.3740 4.3321"], "supercell_matrix": [[-2, -3, -1], [0, 2, -1], [3, 0, -1]], "nearest_image_Å": 12.7, "means_over_directions_in_r²SCAN": {"optical_permittivity": 3.1, "static_permittivity": 10.1, "mean_longitudinal_optical_phonon_meV": 108}, "masses_of_one_band_and_valley_in_HSE06": {"electron": {"density_of_states": 0.38, "harmonic_mean": 0.38}, "hole": {"density_of_states": 2.1, "harmonic_mean": 0.9}}}, "notes_on_the_results": {"notes_with_values_in_HSE06_unless_they_name_another_method": ["This C_O–Si_Al(-2) lies 0.10 eV above the lowest that was found at that charge, and so is metastable. The level between the two charges' lowest states is at 7.15 eV from the valence band's edge.", "In C_O–Si_Al(-2), Si has left its site.", "C_O–Si_Al(-2) is never the lowest charge (a negative U), by at least 0.38 eV: -1 and -3 are equal at 7.53 eV from the valence band's edge.", "In C_O–Si_Al(-3), Si has left its site."]}, "run_times": ["HSE06 relaxation and search for lower electronic states in our DFT code, 4 runs (190 atoms): 19 to 26 s each on one H100.", "HSE06 in our DFT code: both charges' relaxations, the points of both curves, and the searches for lower electronic states (190 atoms): 144 s on one H100.", "HSE06 relaxation of the perfect supercell, and band edges in the primitive cell, in our DFT code (190 atoms): 22 s on one H200.", "HSE06 electron–phonon couplings with the band edges in our DFT code (190 atoms): 103 s on one H100.", "DD-r²SCAN in our DFT code: both charges' relaxations, the points of both curves, and the searches for lower electronic states (190 atoms): 203 s on one H100.", "DD-r²SCAN relaxation of the perfect supercell, and band edges in the primitive cell, in our DFT code (190 atoms): 14 s on one H200.", "HISS in our DFT code: both charges' relaxations, the points of both curves, and the searches for lower electronic states (190 atoms): 205 s on one H100.", "HISS relaxation of the perfect supercell, and band edges in the primitive cell, in our DFT code (190 atoms): 28 s on one H200.", "r²SCAN in our DFT code: both charges' relaxations, the points of both curves, and the searches for lower electronic states (190 atoms): 711 s on 32 vCPUs (AMD EPYC 9755).", "r²SCAN relaxation of the perfect supercell, and band edges in the primitive cell, in our DFT code (190 atoms): 12 s on 32 vCPUs (AMD EPYC)."]}